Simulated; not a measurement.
{"formula": "ZrRhGa", "space_group": "P-62m", "property": "orbital make-up of the electronic states", "method": {"name": "r²SCAN, with Löwdin's projections of the states", "program": "our DFT code", "known_error": "In our tests on 61 crystals, our DFT code and VASP agreed within 0.05 eV on a centre and 1 point on a share nine times in ten, but another choice of orbitals often changes a share by 10 to 60% of itself, and typically moves a centre by 0.1 eV, or by 0.3 for an early metal's d and 0.7 for a metal's p."}, "notes": ["Our DFT code projects the states on free atoms' orbitals, made orthogonal by Löwdin's method, and our own script averages over energy, so counts and shares are approximate.", "A shell's centre is the mean energy of the middle 80% of its filled states, over all its element's atoms, and its marks are the means around their 10% and 90% points. Its count includes its share of the bonds, so a formally empty shell has one too.", "Energies are from the Fermi level, and states are counted down to −12 eV, or −17 for Zr 4d, Ga 4s and Ga 4p. A shell may have gaps between its marks, so its centre is a mean and needn't be a level. Weight in a distant band can pull a mark far out, and the centre too.", "Densities of states are of both spins, and are converged to about 5%, except beside narrow peaks and in dips. Those at the Fermi level are averaged over about 0.1 eV, so beside a steep edge they take in its tail.", "The rest of the states lies in shells that aren't named, such as most elements' outer s, or in no orbital, as between the atoms. Most metals' empty p shells aren't projected on, so their neighbours' counts and shares take in part of that weight."], "structure": {"cell": {"a": 7.227, "c": 3.36}, "sites": [["Zr", "3f", 0.3957, 0, 0], ["Rh", "1a", 0, 0, 0], ["Rh", "2d", "1/3", "2/3", 0.5], ["Ga", "3g", 0.7298, 0, 0.5]], "relaxed_in": "r²SCAN", "starting_structure": "a calculated one from the Materials Project"}, "values": {"filled_shells": {"Zr 4d": {"electrons_per_atom": 2.9, "centre_eV": -2.52, "lower_mark_eV": -5.5, "upper_mark_eV": -0.4}, "Rh 4d": {"electrons_per_atom": 8.3, "centre_eV": -2.97, "lower_mark_eV": -4.4, "upper_mark_eV": -1.4}, "Ga 4s": {"electrons_per_atom": 1.1, "centre_eV": -6.94, "lower_mark_eV": -8.5, "upper_mark_eV": -2.6}, "Ga 4p": {"electrons_per_atom": 2.3, "centre_eV": -2.89, "lower_mark_eV": -5.7, "upper_mark_eV": -0.5}}, "states_at_the_fermi_level_per_eV_per_atom": 0.59, "mean_states_per_eV_per_atom_in_ranges_from_the_fermi_level": {"−1.5 to 0 eV": 0.6, "−0.3 to 0 eV": 0.51, "0 to 0.3 eV": 0.58, "0 to 1.5 eV": 0.46}, "shares_at_the_fermi_level_percent": {"Zr 4d": 39, "Ga 4p": 28, "Rh 4d": 25, "Ga 4s": 1, "the rest": 7}, "states_at_the_fermi_level_per_eV_per_atom_of_its_element": {"Zr 4d": 0.69, "Rh 4d": 0.45, "Ga 4s": 0.02, "Ga 4p": 0.49}}, "ground_state": {"method": "r²SCAN", "program": "our DFT code", "energy_above_hull_meV_per_atom": 0, "magnetic_order": "none"}, "notes_on_the_results": {"notes": ["Within 1.5 eV of the Fermi level the density of states, per eV and atom and averaged over about 0.1 eV, is highest (0.92) at +1.15 eV. It stays above half of that from +0.98 to +1.33 eV. Within 1.5 eV of the Fermi level it is lowest (0.25) at +0.50 eV."]}, "run_times": {"this_property": ["Our DFT code, r²SCAN single point with density of states (9 atoms, 396 k-points, 2,420-point k-mesh for the density of states): 38 s on 16 vCPUs (AMD EPYC)."]}}